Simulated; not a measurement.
{"formula": "Ir2PdSn4", "space_group": "R-3m", "property": "Mössbauer parameters", "of": {"nucleus": "193Ir"}, "method": {"name": "r²SCAN", "program": "dft", "known_error": "These runs use's own PAW data, which differ from the ground state's."}, "notes": ["Spin–orbit coupling is left out, which can move the gradients at and beside Ir and Sn. In our tests it moved some heavy elements' by next to nothing, and Bi's in Bi₂Se₃ by over half."], "values": {"sites": {"Ir": {"isomer_shift_mm_per_s": 0.04, "quadrupole_splitting_mm_per_s": -2.73, "Vzz_1e21_V_per_m2": -17.7, "asymmetry": 0, "Vzz_axis": "along c (along its bonds to Pd and Sn)"}}}, "structure": {"cell": {"a": 4.204, "c": 28.242}, "sites": [["Ir", "6c", 0, 0, 0.0982], ["Pd", "3a", 0, 0, 0], ["Sn", "6c", 0, 0, 0.1984], ["Sn", "6c", 0, 0, 0.3826]], "relaxed_in": "r²SCAN", "starting_structure": "a calculated one from the Alexandria database"}, "ground_state": {"method": "r²SCAN", "program": "dft", "energy_above_hull_meV_per_atom": 33, "magnetic_order": "none"}, "notes_on_the_results": {"notes": ["The parameters are for atoms at rest. Velocities are for the γ ray of 73 keV. The splitting has the sign of eQVzz, for the ground level's tabulated quadrupole moment Q of +751 mb (Stone, IAEA, INDC(NDS)-0833, 2021).", "By Löwdin's projections in the DFT code, Ir's d orbitals hold 8.25 electrons, and dxy + dx²−y² − (dxz + dyz)/2 − dz² is +0.05, with z along the axis of Vzz. These counts move charge from anions to cations, so they compare only between sites with like neighbours, and to about 0.03 electron. A positive imbalance makes Vzz more positive, but uneven p orbitals, which aren't counted, often outweigh it.", "The isomer shift is against Ir metal, from the density at the nucleus by a straight line that is fitted to the measured shifts of 7 sites. So few sites make the known error itself unsure, and five of them are complex ions, which we calculated in salts of our own choice."]}, "run_times": {"this_property": ["r²SCAN single point with electric field gradients (7 atoms, 3,267 k-points): 91 s on 4 vCPUs (Intel Xeon).", "r²SCAN single point with electric field gradients on a coarser k-mesh as a check (7 atoms, 1,350 k-points): 71 s on 4 vCPUs (Intel Xeon).", "r²SCAN single point (7 atoms, 722 k-points): 41 s on 4 vCPUs (Intel Xeon).", "Together these used 14 vCPU-minutes."]}}